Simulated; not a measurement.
{"material": "amorphous InGaZnO₄", "defect": "Sb in place of In", "method": "These results are calculated by density functional theory, in the hybrid HSE06 unless a key names another functional. The film is modelled by 6 periodic cells, with no surface, which were chosen from 8 for a low energy and a wide gap. First the learned potential PET-MAD-S 1.6 quenched them from the melt at about 60 K/ps, with springs to keep hot anions from pairing. r²SCAN then aged each by keeping whichever of over 100 local disturbances lowered it, and r²SCAN+rVV10 relaxed it to zero stress. Plain r²SCAN then relaxed its atoms once more. Each site is a random In atom of a cell. The film only relaxes about the defect, and isn't melted or annealed with it, so an impurity that was there during growth may be bonded otherwise. Our plane-wave PAW DFT code relaxed each charge at fixed volume and spin, first in r²SCAN (500 eV) from distorted starts and from the neighbouring charges' structures, and then in HSE06 (450 eV) from the best of those, at the k-point (¼, ¼, ¼), with Γ too for the band edges. Spin–orbit coupling and zero-point motion are left out. Charged cells have Kumagai and Oba's correction, and vertical levels that of Gake et al., both in our own code, with the film's dielectric constants from perturbation theory in r²SCAN, at Γ in one to three of its cells.", "known_error": "In our tests, mostly on vacancies, H and main-group guests in oxides and nitrides, a site's thermodynamic level in HSE06 moved by 0.05 eV in VASP at the same structures (root mean square), by 0.2 in a cell four times as large, and by 0.2 with 60% more starts, which moved a mean of six sites by 0.1. Most hardly moved, and a few by 1 eV or more. Those starts moved HSE06's vertical levels by 0.4 eV, and formation energies in both HSE06 and r²SCAN by 0.2, apart from two sites in Si₃N₄. Where we compared them, HSE06's gaps of such cells lay from about 1.5 eV under measured ones (SiO₂ and AlN) to about 1 over (Nb₂O₅), so whether a level near an edge is in a real film's gap isn't settled.", "check_against_measurements": "In HSE06, eleven vertical levels in amorphous oxides were 0.9 eV from measured absorption, photoemission and detrapping energies (root mean square), which misses our bar of 0.6, though an absorption also has the attraction that these leave out. The error in a change was 1.2 eV, against 2.1 for predicting none. HSE06's thermodynamic levels in two silicate glasses failed against redox potentials in melts: under 80% of pairs were in order, and changes were worse than predicting none. A melt compensates each charge and these cells don't, and the errors follow the defect's charge, by about 1 eV for each unit.", "definitions": "A level is the Fermi level at which two relaxed charges are equal in energy, whatever barrier lies between them. A vertical level keeps the atoms of its first charge, and has no attraction between electron and hole. Each method's edges are its own highest filled and lowest empty levels of the same cell with nothing added. They can be tail states, and they and the film's own traps can lie on the miscoordinated atoms that a fast quench leaves. U is the level at which a charge gains an electron less that at which it loses one. It is given only at sites where every carrier is on or beside the defect, and the spin on the Sb changes in both steps with no bond between anions made or broken, so its mean needn't be the difference of the mean levels. A carrier counts as spread if under about half of it lies in a sphere of 15 atoms' volume. So small a cell can't hold a shallow, hydrogen-like state. A state with no unpaired electron is spin-restricted. Each method has its own state of each charge, which is the lowest that it found, except that one with a spread carrier has to be 0.7 eV lower to count, and one with a carrier trapped elsewhere 0.5 eV. Charges that weren't tried can be lower, as the film itself can trap further carriers. A bond is any contact within 0.45 Å of the covalent radii's sum that no third atom bridges at over 80°. Formation energies have the Fermi level at the method's own valence edge, and exchange atoms with rhombohedral Sb and tetragonal In. They leave out what the glass itself gained, where undoing the defect shows a gain. If the Sb held all the change, its formal valence would be the charge plus 3.", "charges_tried": ["+2", "+1", "0", "−1"], "sites": 6, "levels": [{"charges": "+2/+1", "above_valence_edge_in_hse06_ev": {"mean": 2.66, "standard_deviation": 0.38, "sites": 6}, "below_conduction_edge_in_hse06_ev": {"mean": 0.03, "standard_deviation": 0.33, "sites": 6}, "above_valence_edge_by_site_in_hse06_ev": [2.48, 2.93, 2.44, 3.15, 2.1, 2.85], "above_valence_edge_in_r2scan_ev": {"mean": 1.68, "standard_deviation": 0.39, "sites": 6}, "notes_on_hse06": ["At 3 of the 6 sites it lies above the conduction edge, so charge +1 is at best metastable."]}, {"charges": "+1/0", "above_valence_edge_in_hse06_ev": {"mean": 1.81, "standard_deviation": 0.33, "sites": 6}, "below_conduction_edge_in_hse06_ev": {"mean": 0.88, "standard_deviation": 0.25, "sites": 6}, "above_valence_edge_by_site_in_hse06_ev": [2.14, 1.74, 2.09, 1.92, 1.25, 1.72], "above_valence_edge_in_r2scan_ev": {"mean": 0.98, "standard_deviation": 0.32, "sites": 6}}, {"charges": "0/−1", "above_valence_edge_in_hse06_ev": {"mean": 3.55, "sites": 1}, "below_conduction_edge_in_hse06_ev": {"mean": -0.77, "sites": 1}, "above_valence_edge_by_site_in_hse06_ev": [null, null, null, 3.55, null, null], "notes_on_hse06": ["At 5 of the 6 sites there is no value, as a carrier is spread over the cell at charge −1.", "At 1 of the 6 sites it lies above the conduction edge, so charge −1 is at best metastable.", "At 1 of the 6 sites a carrier lies mainly on the film's atoms beyond the defect's first neighbours at charge −1, in a trap that the film has anyway or that the defect made."]}, {"charges": "+2/0", "above_valence_edge_in_hse06_ev": {"mean": 2.23, "standard_deviation": 0.29, "sites": 6}, "below_conduction_edge_in_hse06_ev": {"mean": 0.46, "standard_deviation": 0.21, "sites": 6}, "above_valence_edge_by_site_in_hse06_ev": [2.31, 2.33, 2.27, 2.53, 1.68, 2.28], "above_valence_edge_in_r2scan_ev": {"mean": 1.33, "standard_deviation": 0.28, "sites": 6}}], "vertical_levels": [{"from_charge": "+1", "to_charge": "+2", "above_valence_edge_in_hse06_ev": {"mean": 0.97, "standard_deviation": 0.24, "sites": 6}, "below_conduction_edge_in_hse06_ev": {"mean": 1.72, "standard_deviation": 0.15, "sites": 6}, "above_valence_edge_by_site_in_hse06_ev": [1.08, 0.93, 0.85, 1.32, 0.6, 1.02]}, {"from_charge": "+1", "to_charge": "0", "above_valence_edge_in_hse06_ev": {"mean": 2.94, "standard_deviation": 0.21, "sites": 6}, "below_conduction_edge_in_hse06_ev": {"mean": -0.25, "standard_deviation": 0.11, "sites": 6}, "above_valence_edge_by_site_in_hse06_ev": [3.05, 2.73, 3.06, 3.19, 2.65, 2.99], "notes_on_hse06": ["At all 6 sites it lies within the conduction band."]}, {"from_charge": "0", "to_charge": "+1", "above_valence_edge_in_hse06_ev": {"mean": 0.55, "standard_deviation": 0.34, "sites": 6}, "below_conduction_edge_in_hse06_ev": {"mean": 2.15, "standard_deviation": 0.28, "sites": 6}, "above_valence_edge_by_site_in_hse06_ev": [1.0, 0.64, 0.68, 0.48, -0.04, 0.51], "notes_on_hse06": ["At 1 of the 6 sites it lies within the valence band."]}], "u_by_charge_in_hse06_ev": {"+1": {"mean": -0.85, "standard_deviation": 0.41, "sites": 6}}, "states_in_hse06": [{"charge": "+2", "sites_where_it_is_the_lowest_of_the_charges_tried_somewhere_in_the_gap": 6, "sites_by_unpaired_electrons": {"0": 6}, "bonds_of_the_added_Sb": {"O": {"mean_number": 5.7, "mean_length_angstrom": 1.99}}, "formation_energy_in_r2scan_ev": {"mean": -1.42, "standard_deviation": 0.46, "sites": 6}}, {"charge": "+1", "sites_by_where_its_carriers_lie": {"on or beside the defect": 6}, "sites_where_it_is_the_lowest_of_the_charges_tried_somewhere_in_the_gap": 0, "sites_by_unpaired_electrons": {"1": 6}, "sites_by_element_with_most_spin": {"Sb": 6}, "spin_on_the_added_Sb_where_the_state_has_unpaired_electrons": {"mean": 0.31, "standard_deviation": 0.03, "sites": 6}, "bonds_of_the_added_Sb": {"O": {"mean_number": 5.2, "mean_length_angstrom": 2.09}}, "formation_energy_in_r2scan_ev": {"mean": 0.26, "standard_deviation": 0.24, "sites": 6}}, {"charge": "0", "sites_by_where_its_carriers_lie": {"on or beside the defect": 6}, "sites_where_it_is_the_lowest_of_the_charges_tried_somewhere_in_the_gap": 6, "sites_by_unpaired_electrons": {"0": 6}, "bonds_of_the_added_Sb": {"O": {"mean_number": 4.2, "mean_length_angstrom": 2.14}, "Zn": {"mean_number": 0.2, "mean_length_angstrom": 3.04}}, "formation_energy_in_r2scan_ev": {"mean": 1.24, "standard_deviation": 0.23, "sites": 6}}, {"charge": "−1", "sites_by_where_its_carriers_lie": {"some spread over the cell": 5, "some trapped elsewhere in the film": 1}, "sites_where_it_is_the_lowest_of_the_charges_tried_somewhere_in_the_gap": 0, "sites_by_unpaired_electrons": {"1": 1}, "sites_by_element_with_most_spin": {"In": 1}, "spin_on_the_added_Sb_where_the_state_has_unpaired_electrons": {"mean": 0.0, "sites": 1}, "bonds_of_the_added_Sb": {"O": {"mean_number": 4.0, "mean_length_angstrom": 2.12}}}], "film": {"cells": 6, "atoms_in_a_cell": {"Ga": 15, "In": 15, "O": 60, "Zn": 15}, "atoms_of_all_its_cells_by_number_of_bonds_in_r2scan": {"Ga": {"4": 48, "5": 37, "6": 5}, "In": {"5": 43, "6": 47}, "O": {"2": 1, "3": 147, "4": 210, "5": 2}, "Zn": {"3": 1, "4": 60, "5": 28, "6": 1}}, "density_in_r2scan_rvv10_g_per_cm3": 6.09, "static_dielectric_constant_in_r2scan": 12.78, "electronic_dielectric_constant_in_r2scan": 4.14, "gap_in_hse06_ev": 2.69, "gap_in_r2scan_ev": 1.5, "cells_found_to_trap_one_hole_stably_with_nothing_added_in_hse06": "6 of 6", "level_of_that_hole_above_valence_edge_in_hse06_ev": {"mean": 0.62, "standard_deviation": 0.11, "sites": 6}, "cells_found_to_trap_one_electron_stably_with_nothing_added_in_hse06": "0 of 6"}, "run_times": ["a batch of r²SCAN relaxations in our DFT code, 103 runs (105 atoms): 16 to 1,347 s each on 16 vCPUs (AMD EPYC).", "a batch of r²SCAN single points in our DFT code, 6 runs (105 atoms): 10 to 14 s each on 16 vCPUs (AMD EPYC).", "a batch of HSE06 relaxations in our DFT code, 45 runs (105 atoms): 85 to 1,106 s each on 16 vCPUs (AMD EPYC, Intel Xeon).", "a batch of HSE06 single points in our DFT code, 12 runs (105 atoms): 35 to 576 s each on 16 vCPUs (AMD EPYC)."]}